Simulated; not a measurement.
{"formula": "InAm2SbO7", "space_group": "Imma", "property": "effective masses", "method": {"name": "r²SCAN without spin–orbit coupling or phonons, as the bare bands' conductivity masses, averaged over each edge's carriers at 300 K", "program": "The DFT code and BoltzTraP2 26.3.1", "known_error": "We have no test on magnets or on bands as narrow as its electrons', whose masses depend strongly on the functional, and whose real carriers often hop as small polarons."}, "notes": ["A carrier's mass is the harmonic mean over directions.", "The distance to the next band is the least at one k-point, among the states within 0.1 eV of the edge.", "A density-of-states mass is that of one band with both spins which would hold as many carriers.", "The moments are held in their order, which a real crystal may have lost at 300 K. Another order, even of nearly the same energy, can halve or double a heavy mass.", "In reality an actinide's 5f bands are much changed by spin–orbit coupling and by correlation, which are left out, so the figures for any edge that is made of them are only a rough guide.", "The remaining notes are on the crystal's structure and ground state.", "Nearly all the compounds of Am from which the hull is built are copies of like elements' compounds, so a missing competing phase is likelier than usual.", "A partly filled 5f shell has several states in r²SCAN, and a calculation can end in one that is up to 0.1 eV per atom above the lowest, with another gap and another ranking of the magnetic orders. In our tests against measurement, r²SCAN bound trivalent americium too weakly, by about 0.8 eV for each Am atom, and tetravalent by 0.4. So it can make americium divalent where it really isn't.", "The ground state's moments on americium are the spins alone, without the orbital moments that spin–orbit coupling brings. In trivalent americium, the usual kind, the orbital moment cancels the spin, so americium may really have no moment.", "r²SCAN puts the filled 5f levels of americium too high and the empty ones too low, so the real gap may be much wider than r²SCAN's, as it was by 1.5 to 2 eV in our tests of three dioxides.", "The ground state's two gaps alone don't show whether spin–orbit coupling has inverted the bands.", "r²SCAN can choose the wrong magnetic order, or give one to a crystal that really has none."], "caution": "Some of these results are doubtful; see the notes after them.", "values": {"electron_mass_mₑ": 6.8, "electron_masses_by_direction_mₑ": {"along b": 4.6, "along c": 7.5, "along a": 11}, "electron_density_of_states_mass_mₑ": 6.8, "effective_density_of_conduction_states_at_300_K_per_cm3": 4.5e+20, "conduction_bottom_at": "Γ", "distance_to_the_next_conduction_band_of_its_spin_eV": 0.09, "distance_to_the_conduction_bottom_of_the_other_spin_eV": 0.65, "hole_mass_mₑ": 2.7, "hole_masses_by_direction_mₑ": {"along b": 1.2, "along c": 5.3, "along a": 10}, "hole_density_of_states_mass_mₑ": 2.2, "effective_density_of_valence_states_at_300_K_per_cm3": 8.4e+19, "valence_top_at": "Γ", "distance_to_the_next_valence_band_of_its_spin_eV": 0.04, "distance_to_the_valence_top_of_the_other_spin_eV": 2.0}, "structure": {"cell": {"a": 7.402, "b": 7.589, "c": 10.595}, "sites": [["In", "4c", 0.25, 0.25, 0.25], ["Am", "4a", 0, 0, 0], ["Am", "4d", 0.25, 0.25, 0.75], ["Sb", "4b", 0, 0, 0.5], ["O", "4e", 0, 0.25, 0.1474], ["O", "4e", 0, 0.25, 0.565], ["O", "4e", 0, 0.25, 0.8721], ["O", "16j", 0.1974, 0.0287, 0.376]], "relaxed_in": "r²SCAN", "starting_structure": "a guess, made by putting other elements into another crystal's structure, with its cell estimated from like compounds, by learned potentials and a fit to DFT's volumes"}, "ground_state": {"method": "r²SCAN", "program": "dft", "energy_above_hull_meV_per_atom": 0, "magnetic_order": "ferromagnetic"}, "notes_on_the_results": {"notes": ["The gap of these bands, 0.32 eV, is well under HSE06's, 2.18, so their edges may be other states than the real ones, or have other shapes."]}, "run_times": {"this_property": ["r²SCAN single point with band energies, 5 runs (22 atoms, 128 k-points, spin-polarised): from 90 s (bands at 38 k-points) to 2.8 min (bands at 226 k-points) on 16 vCPUs, summing to 11 min.", "BoltzTraP2, band interpolation and Boltzmann transport (22 atoms, 8 bands, 411 irreducible k-points): 5 s on 4 vCPUs (Intel Xeon).", "Together these used 2.8 vCPU-hours."]}}